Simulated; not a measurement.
{"formula": "C18H10Cl8CuF4N2S2", "space_group": "P-1", "property": "orbital make-up of the electronic states", "method": {"name": "r²SCAN+rVV10, with Löwdin's projections of the states", "program": "our DFT code", "known_error": "In our tests on 61 crystals, our DFT code and VASP agreed within 0.05 eV on a centre and 1 point on a share nine times in ten, but another choice of orbitals often changes a share by 10 to 60% of itself, and typically moves a centre by 0.1 eV, or by 0.3 for an early metal's d and 0.7 for a metal's p."}, "notes": ["Our DFT code projects the states on free atoms' orbitals, made orthogonal by Löwdin's method, and our own script averages over energy, so counts and shares are approximate.", "A shell's centre is the mean energy of the middle 80% of its filled states, over all its element's atoms, and its marks are the means around their 10% and 90% points. Its count includes its share of the bonds, so a formally empty shell has one too.", "Energies are from the valence-band top, and states are counted down to −12 eV. A shell may have gaps between its marks, so its centre is a mean and needn't be a level. Weight in a distant band can pull a mark far out, and the centre too.", "The shares of the highest filled and the lowest empty state are means over any states that are degenerate with them. Those within 0.3 eV can differ, since a flatter band nearby can outweigh that state.", "The rest of the states lies in shells that aren't named, such as most elements' outer s, or in no orbital, as between the atoms. Most metals' empty p shells aren't projected on, so their neighbours' counts and shares take in part of that weight.", "The remaining notes are on the crystal's structure and ground state.", "r²SCAN binds monovalent Cu in halides too weakly against divalent Cu and the metal, by 0.3 to 0.5 eV for each Cu atom in our tests against measurement. So it makes the real CuCl, CuBr and CuI unstable, and halides with less Cu too stable.", "Without a U, the gap in r²SCAN+rVV10 of a compound with moments on an open d shell can be several times too narrow.", "r²SCAN+rVV10 can choose the wrong magnetic order, or give one to a crystal that really has none."], "caution": "Some of these results are doubtful; see the notes after them.", "values": {"filled_shells": {"N 2p": {"electrons_per_atom": 3.6, "centre_eV": -5.59, "lower_mark_eV": -10.8, "upper_mark_eV": -2.0}, "H 1s": {"electrons_per_atom": 0.7, "centre_eV": -6.6, "lower_mark_eV": -11.0, "upper_mark_eV": -3.4}, "Cu 3d": {"electrons_per_atom": 9.3, "centre_eV": -2.47, "lower_mark_eV": -4.3, "upper_mark_eV": -1.1}, "C 2p": {"electrons_per_atom": 2.6, "centre_eV": -5.89, "lower_mark_eV": -10.4, "upper_mark_eV": -1.8}, "S 3p": {"electrons_per_atom": 3.9, "centre_eV": -3.31, "lower_mark_eV": -7.4, "upper_mark_eV": -0.7}, "Cl 3p": {"electrons_per_atom": 5.2, "centre_eV": -2.97, "lower_mark_eV": -6.7, "upper_mark_eV": -1.3}, "F 2p": {"electrons_per_atom": 5.2, "centre_eV": -6.71, "lower_mark_eV": -9.9, "upper_mark_eV": -3.9}}, "shares_within_0.3_eV_of_the_valence_band_top_percent": {"Cl 3p": 39, "Cu 3d": 28, "N 2p": 18, "C 2p": 5, "S 3p": 2, "H 1s": 1, "the rest": 7}, "shares_within_0.3_eV_of_the_conduction_band_bottom_percent": {"Cu 3d": 51, "Cl 3p": 25, "N 2p": 13, "C 2p": 3, "H 1s": 1, "S 3p": 1, "the rest": 8}, "shares_of_the_highest_filled_state_percent": {"Cl 3p": 39, "Cu 3d": 27, "N 2p": 18, "C 2p": 6, "S 3p": 2, "H 1s": 1, "the rest": 7}, "shares_of_the_lowest_empty_state_percent": {"Cu 3d": 51, "Cl 3p": 24, "N 2p": 13, "C 2p": 2, "H 1s": 1, "S 3p": 1, "the rest": 7}, "other_spins_edge_below_the_valence_band_top_eV": 0.55, "other_spins_edge_above_the_conduction_band_bottom_eV": 1.27, "top_and_bottom_have_opposite_spins": true}, "structure": {"cell": {"a": 7.287, "b": 8.85, "c": 10.854, "alpha": 101.07, "beta": 107.68, "gamma": 102.72}, "sites": [["N", "2i", 0.0659, 0.7957, 0.9539], ["H", "2i", 0.1622, 0.5871, 0.2374], ["H", "2i", 0.1344, 0.9474, 0.6443], ["H", "2i", 0.1859, 0.3965, 0.86], ["H", "2i", 0.3672, 0.8992, 0.0727], ["H", "2i", 0.4589, 0.6477, 0.0202], ["Cu", "1a", 0, 0, 0], ["C", "2i", 0.0412, 0.4823, 0.1684], ["C", "2i", 0.0795, 0.3363, 0.1317], ["C", "2i", 0.1536, 0.5098, 0.8861], ["C", "2i", 0.2043, 0.8739, 0.5925], ["C", "2i", 0.2547, 0.788, 1.0064], ["C", "2i", 0.3041, 0.647, 0.9756], ["C", "2i", 0.3603, 0.3491, 0.4546], ["C", "2i", 0.4112, 0.4205, 0.3609], ["C", "2i", 0.4476, 0.4272, 0.5912], ["S", "2i", 0.3236, 0.3117, 0.1894], ["Cl", "2i", 0.089, 0.8422, 0.4169], ["Cl", "2i", 0.166, 0.1001, 0.8736], ["Cl", "2i", 0.1654, 0.6882, 0.6344], ["Cl", "2i", 0.4643, 0.9772, 0.6491], ["F", "2i", 0.228, 0.2034, 0.4139], ["F", "2i", 0.3933, 0.3546, 0.6768]], "relaxed_in": "r²SCAN+rVV10", "starting_structure": "a measured one from the Crystallography Open Database"}, "ground_state": {"method": "r²SCAN+rVV10", "program": "our DFT code", "energy_above_hull_meV_per_atom": 282, "magnetic_order": "ferromagnetic", "kind_of_order_is_decided_in_this_method": false}, "notes_on_the_results": {"notes": ["What a shell has below the lowest energy that is counted, as in the 2s bands of N, O and F, is left out, so its count can be short. That limit may run through a band here, so the marks and centres of N 2p, H 1s and C 2p may depend on it.", "The remaining notes are on the crystal's structure and ground state.", "Its volume ends 6% smaller than in the measured structure from which it began. The calculation leaves out thermal and zero-point expansion.", "The magnetic order is undecided, since the lowest states are too close to rank with confidence. The spins lie 7.3 Å or more apart and hardly couple, so they would be paramagnetic at all but the lowest temperatures.", "The gap depends on the order: in r²SCAN+rVV10 and on the same k-points, another state, with opposed spins and no net moment, has a gap that is 0.08 eV wider."]}, "run_times": {"this_property": ["Our DFT code, r²SCAN+rVV10 single point with density of states (45 atoms, 36 k-points, 378-point k-mesh for the density of states, spin-polarised): 20 min on 16 vCPUs (AMD EPYC)."]}}